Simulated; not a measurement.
{"formula": "Ti4Fe2In5", "space_group": "P2/m", "property": "relaxed structure and formation energy", "method": {"name": "r²SCAN", "program": "dft", "known_error": "On magnetic metals in our tests, it missed measured formation enthalpies by 0.08 eV per atom and volumes by 2% on average. Its competing phases and elements may have used any of our builds. Put on one zero, their energies agreed within 0.13 meV per atom in nine of ten, but about one magnetic run in fifty ended in another state."}, "notes": ["A learned potential took the relaxation's first steps, and DFT finished it. No distortion of lower symmetry was looked for, except any that an order of spins or orbitals brings, so the crystal may be unstable against one.", "The hull is built from a list of measured and predicted phases of these elements, in the same method. Most of those were relaxed by a learned potential and then loosely by DFT, which in a few left the potential's cell as it was.", "In our tests the cohesive energies of 22 transition metals missed by 0.4 eV per atom on average, and a compound carries its elements' errors in proportion.", "The states at the Fermi level are averaged over about 0.1 eV.", "A label such as Ti1 counts that element's sites, in the structure's order.", "Our list of phases has no other structure of this formula, so none was compared.", "r²SCAN puts the magnetic metals Cr, Fe and Co too low in energy beside many of their compounds, so one that has been made can seem unstable, most of all where that element is among its competing phases. In our tests, the formation energies of CoSb, Co₂P, Zr₂Co, HfCo₂, FeGe, FeSi and Cr₃Si lay about 0.1 to 0.2 eV per atom above measured ones, but those of Pt's alloys with Cr or Fe (CrPt₃, FePt, FePt₃ and Fe₃Pt) lay about as far below.", "r²SCAN can give a metal moments that are too large, or that the real one lacks, and can choose the wrong order."], "caution": "Some of these results are doubtful; see the notes after them.", "structure": {"cell": {"a": 7.327, "b": 3.111, "c": 8.862, "beta": 95.62}, "sites": [["Ti", "2m", 0.3101, 0, 0.1636], ["Ti", "2m", 0.307, 0, 0.5639], ["Fe", "2n", 0.4225, 0.5, 0.3686], ["In", "1b", 0, 0.5, 0], ["In", "2n", 0.0388, 0.5, 0.3376], ["In", "2n", 0.3508, 0.5, 0.8617]], "relaxed_in": "r²SCAN", "before_relaxation": {"source": "a calculated one from the Open Quantum Materials Database", "space_group": "P2/m", "cell": {"a": 7.399, "b": 3.03, "c": 8.934, "beta": 95.22}, "sites": [["Ti", "2m", 0.3091, 0, 0.1644], ["Ti", "2m", 0.3122, 0, 0.5603], ["Fe", "2n", 0.4174, 0.5, 0.3633], ["In", "1b", 0, 0.5, 0], ["In", "2n", 0.036, 0.5, 0.3374], ["In", "2n", 0.3507, 0.5, 0.8609]]}}, "values": {"formation_energy_eV_per_atom": -0.22, "energy_above_hull_meV_per_atom": 26, "cohesive_energy_eV_per_atom": 3.86, "band_gap_eV": 0.0, "states_at_fermi_level_per_eV_per_atom": 0.51, "unenhanced_sommerfeld_coefficient_mJ_per_K2_per_mol_of_atoms": 1.21, "density_g_per_cm3": 7.25, "volume_Å3_per_atom": 18.28, "magnetic_order": "antiferromagnetic", "kind_of_order_is_decided_in_this_method": false, "net_moment_μB_per_formula_unit": 0.0, "dimensions_of_bonding": 3, "is_polar": false, "nearest_neighbours_Å": {"Ti–Fe": 2.47, "Fe–In": 2.76, "In–In": 2.95}, "neighbours": {"Ti1": "2 Fe at 2.47 Å (78° apart), 8 In at 2.96 to 3.13 Å and 2 Ti at 3.11 Å", "Ti2": "4 Fe (2 at 2.53 and 2 at 2.54 Å), 6 In (2 at 3.05, 2 at 3.09 and 2 at 3.17 Å) and 3 Ti (2 at 3.11 and 1 at 3.15 Å)", "Fe": "6 Ti (2 at 2.47, 2 at 2.53 and 2 at 2.54 Å), 1 Fe at 2.49 Å and 2 In at 2.76 and 2.80 Å", "In1": "6 In (2 at 2.95, 2 at 2.98 and 2 at 3.11 Å) and 4 Ti at 3.01 Å", "In2": "1 Fe at 2.80 Å, 5 In at 2.98 to 3.21 Å and 6 Ti (2 at 3.06, 2 at 3.09 and 2 at 3.17 Å)", "In3": "1 Fe at 2.76 Å, 5 In at 2.95 to 3.21 Å and 6 Ti (2 at 2.96, 2 at 3.05 and 2 at 3.13 Å)"}, "lowest_mixture_of_other_formulas": [{"formula": "Ti2In5", "space_group": "P4/mbm", "share_of_atoms": 0.424, "formation_energy_eV_per_atom": -0.251, "structure_is_from": "the Materials Project"}, {"formula": "TiIn", "space_group": "P4/mmm", "share_of_atoms": 0.303, "formation_energy_eV_per_atom": -0.263, "structure_is_from": "the Materials Project"}, {"formula": "TiFe2", "space_group": "Fd-3m", "share_of_atoms": 0.273, "formation_energy_eV_per_atom": -0.218, "structure_is_by_analogy": true}], "energy_above_that_mixture_meV_per_atom": 26}, "notes_on_the_results": {"notes": ["The formation energy is relative to ω-Ti (lower in r²SCAN than its usual form), ferromagnetic bcc Fe and tetragonal In.", "The TiFe₂ in the mixture lies 7 meV per atom below a measured form, which is in space group P6_3/mmc (COD 1539904).", "The magnetic order is undecided, since the lowest states are too close to rank with confidence."]}, "run_times": {"relaxation_and_ground_state": ["The learned potential PET-OMat, first guess at the structure, which DFT may not use (11 atoms): 13 s on 4 vCPUs (AMD EPYC).", "r²SCAN single point (11 atoms, 48 k-points, spin-polarised): 37 s on 4 vCPUs (AMD EPYC).", "r²SCAN single point, 4 runs (11 atoms, spin-polarised, light settings): from 30 s (180 k-points) to 39 s (240 k-points) on 16 vCPUs (AMD EPYC), summing to 2.2 min.", "r²SCAN relaxation, 4 runs: from 16 s (11 atoms, 180 k-points, 8 steps) to 64 s (22 atoms, 220 k-points, spin-polarised, 4 steps) on 16 vCPUs (AMD EPYC), summing to 2.5 min.", "r²SCAN single point (11 atoms, 240 k-points, light settings): 22 s on 4 vCPUs (AMD EPYC).", "r²SCAN single point, 29 runs: from 10 s (11 atoms, 440 k-points) to 96 s (44 atoms, 60 k-points, spin-polarised, light settings) on 16 vCPUs (AMD EPYC), summing to 13 min.", "r²SCAN relaxation, 2 runs (22 atoms, 120 k-points, spin-polarised, 8 steps): 5.7 to 5.9 min each on 16 vCPUs (AMD EPYC).", "r²SCAN single point with band energies (22 atoms, 220 k-points, bands at 186 k-points, spin-polarised): 1.8 min on 16 vCPUs (AMD EPYC).", "Together these used 8.4 vCPU-hours."]}}